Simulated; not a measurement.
{"formula": "Cs3NaZn2H8", "space_group": "P-3m1", "property": "Bader charges", "method": {"name": "r²SCAN, with Bader's analysis of the density", "program": "our DFT code", "known_error": "In our tests on over 100 crystals, our DFT code's and VASP's mean charges of an element differed by 0.01 e in the median, and by about 0.3 e at most, in perchlorates, where our DFT code's match a calculation with all the electrons."}, "notes": ["Sites are numbered by element in the order of the structure's list, and are given only where an element's atoms differ by 0.05 e or more.", "A Bader charge is not an oxidation state: in a salt it's usually smaller, and in an alloy it also counts how the atoms share the space.", "Our own script averages the atoms' charges, and gives any maximum of the density on a bond between two like atoms of a non-metal or metalloid to those atoms.", "The remaining notes are on the crystal's structure and ground state.", "The gap in r²SCAN is typically 20 to 30% too narrow, by our tests."], "values": {"mean_charges_e": {"Cs": 0.79, "Na": 0.85, "Zn": 0.63, "H": -0.56}, "charges_of_unlike_sites_e": {"Cs1": 0.83, "Cs2": 0.78}, "mean_basin_volumes_Å3": {"Cs": 38.2, "Na": 10.6, "Zn": 16.6, "H": 13.7}}, "structure": {"cell": {"a": 6.13, "c": 8.225}, "sites": [["Cs", "1a", 0, 0, 0], ["Cs", "2d", "1/3", "2/3", 0.3025], ["Na", "1b", 0, 0, 0.5], ["Zn", "2d", "1/3", "2/3", 0.7376], ["H", "2d", "1/3", "2/3", 0.9347], ["H", "6i", 0.1867, 0.8133, 0.6645]], "relaxed_in": "r²SCAN", "starting_structure": "a calculated one from the Alexandria database"}, "ground_state": {"method": "r²SCAN", "program": "our DFT code", "energy_above_hull_meV_per_atom": 6, "magnetic_order": "none"}, "run_times": {"this_property": ["Our DFT code, r²SCAN single point with Bader charges (14 atoms, 144 k-points): 12 s on 4 vCPUs (AMD EPYC)."]}}